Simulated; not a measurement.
{"formula": "BaYCuTe2Se", "space_group": "Cmcm", "property": "infrared spectrum", "method": {"name": "r²SCAN+rVV10, from the harmonic vibrations at Γ and the Born charges, with the response to a field in r²SCAN", "program": "dft", "known_error": "In our tests of r²SCAN on 200 measured infrared and Raman lines of 41 crystals, half of the frequencies were within 1.6% and nine in ten within 7%, soft ones worst, but no intensity was compared with a measurement."}, "notes": ["By symmetry, the optical modes are 5Ag + 4B1g + B2g + 5B3g, seen in Raman spectra alone; 6B1u + 6B2u + 4B3u, seen in infrared spectra alone; and 2Au, seen in neither.", "Only a few kinds of bond are examined in naming a mode's motion, so it may also stretch others.", "The lines are at their harmonic, transverse frequencies. Stability away from Γ wasn't calculated. Intensities are areas, averaged over directions and for a mole of the formula as it's written. A relative one has the largest as 100, and is null where symmetry forbids the line. Brackets give the direction of the field that is absorbed. Only the main shares of the kinetic energy are given.", "The values leave out spin–orbit coupling.", "The remaining notes are on the crystal's structure and ground state.", "r²SCAN+rVV10 puts Cu's and Ag's filled d levels too high, so such a compound's gap is typically 0.6 to 1.1 eV too narrow, and can close.", "With spin–orbit coupling a gap in r²SCAN+rVV10 is usually too narrow, so it needn't be nearer the real one than the gap without."], "structure": {"cell": {"a": 4.327, "b": 14.663, "c": 10.849}, "sites": [["Ba", "4c", 0, 0.2693, 0.25], ["Y", "4a", 0, 0, 0], ["Cu", "4c", 0, 0.5293, 0.25], ["Te", "8f", 0, 0.3595, 0.5609], ["Se", "4c", 0, 0.9383, 0.25]], "relaxed_in": "r²SCAN+rVV10", "starting_structure": "a calculated one from the Open Quantum Materials Database"}, "values": {"infrared_active_lines": 16, "strongest_line_cm-1": 142, "its_intensity_km_per_mol": 364, "total_intensity_km_per_mol": 1211, "highest_polar_longitudinal_frequency_cm-1": 214, "lines": [{"frequency_cm-1": 51, "symmetry": "B1g", "relative_intensity": null, "raman_active": true, "kinetic_energy": "Cu 57%, Ba 20%, Se 20%"}, {"frequency_cm-1": 53, "symmetry": "Au", "relative_intensity": null, "raman_active": false, "kinetic_energy": "Te 71%, Y 29%"}, {"frequency_cm-1": 56, "symmetry": "B3u (∥ a)", "relative_intensity": 0, "raman_active": false, "kinetic_energy": "Cu 69%"}, {"frequency_cm-1": 56, "symmetry": "B1u (∥ c)", "relative_intensity": 0, "raman_active": false, "kinetic_energy": "Te 52%, Y 22%"}, {"frequency_cm-1": 65, "symmetry": "Ag", "relative_intensity": null, "raman_active": true, "kinetic_energy": "Ba 45%, Cu 24%, Se 17%"}, {"frequency_cm-1": 69, "symmetry": "B1g", "relative_intensity": null, "raman_active": true, "kinetic_energy": "Ba 58%, Cu 28%"}, {"frequency_cm-1": 71, "symmetry": "B3g", "relative_intensity": null, "raman_active": true, "kinetic_energy": "Te 48%, Cu 41%"}, {"frequency_cm-1": 75, "symmetry": "B1u (∥ c)", "relative_intensity": 2, "raman_active": false, "kinetic_energy": "Y 40%, Te 24%, Se 16%"}, {"frequency_cm-1": 79, "symmetry": "Ag", "relative_intensity": null, "raman_active": true, "kinetic_energy": "Ba 43%, Te 35%, Cu 20%"}, {"frequency_cm-1": 82, "symmetry": "B3g", "relative_intensity": null, "raman_active": true, "kinetic_energy": "Ba 72%, Te 27%"}, {"frequency_cm-1": 82, "symmetry": "B2u (∥ b)", "relative_intensity": 7, "raman_active": false, "kinetic_energy": "Te 45%, Cu 33%"}, {"frequency_cm-1": 84, "symmetry": "B3u (∥ a)", "relative_intensity": 3, "raman_active": false, "kinetic_energy": "Ba 73%"}, {"frequency_cm-1": 94, "symmetry": "B1u (∥ c)", "relative_intensity": 20, "raman_active": false, "kinetic_energy": "Ba 54%, Te 23%"}, {"frequency_cm-1": 94, "symmetry": "B2u (∥ b)", "relative_intensity": 25, "raman_active": false, "kinetic_energy": "Ba 57%, Te 34%"}, {"frequency_cm-1": 100, "symmetry": "B2g", "relative_intensity": null, "raman_active": true, "kinetic_energy": "Te 100%"}, {"frequency_cm-1": 107, "symmetry": "B1g", "relative_intensity": null, "raman_active": true, "kinetic_energy": "Te 83%, Ba 16%"}, {"frequency_cm-1": 118, "symmetry": "B3g", "relative_intensity": null, "raman_active": true, "kinetic_energy": "Te 70%, Ba 16%"}, {"frequency_cm-1": 126, "symmetry": "Ag", "relative_intensity": null, "raman_active": true, "kinetic_energy": "Te 89%"}, {"frequency_cm-1": 128, "symmetry": "B2u (∥ b)", "relative_intensity": 5, "raman_active": false, "kinetic_energy": "Y 35%, Cu 33%, Se 18%"}, {"frequency_cm-1": 134, "symmetry": "B3u (∥ a)", "relative_intensity": 16, "raman_active": false, "kinetic_energy": "Se 37%, Y 31%, Te 25%", "motion": "stretches Cu–Se"}, {"frequency_cm-1": 136, "symmetry": "Au", "relative_intensity": null, "raman_active": false, "kinetic_energy": "Y 71%, Te 29%"}, {"frequency_cm-1": 136, "symmetry": "B1g", "relative_intensity": null, "raman_active": true, "kinetic_energy": "Se 80%, Cu 15%", "motion": "stretches Cu–Se"}, {"frequency_cm-1": 139, "symmetry": "B1u (∥ c)", "relative_intensity": 34, "raman_active": false, "kinetic_energy": "Cu 53%, Te 35%", "motion": "stretches Cu–Te"}, {"frequency_cm-1": 140, "symmetry": "B2u (∥ b)", "relative_intensity": 5, "raman_active": false, "kinetic_energy": "Se 46%, Te 41%"}, {"frequency_cm-1": 142, "symmetry": "B3u (∥ a)", "relative_intensity": 100, "raman_active": false, "kinetic_energy": "Se 42%, Y 36%", "motion": "stretches Cu–Se"}, {"frequency_cm-1": 146, "symmetry": "Ag", "relative_intensity": null, "raman_active": true, "kinetic_energy": "Cu 48%, Se 37%"}, {"frequency_cm-1": 150, "symmetry": "B3g", "relative_intensity": null, "raman_active": true, "kinetic_energy": "Te 50%, Cu 50%", "motion": "stretches Cu–Te"}, {"frequency_cm-1": 150, "symmetry": "Ag", "relative_intensity": null, "raman_active": true, "kinetic_energy": "Te 47%, Se 44%"}, {"frequency_cm-1": 174, "symmetry": "B1u (∥ c)", "relative_intensity": 14, "raman_active": false, "kinetic_energy": "Y 68%, Te 24%"}, {"frequency_cm-1": 179, "symmetry": "B2u (∥ b)", "relative_intensity": 0, "raman_active": false, "kinetic_energy": "Y 65%, Se 15%"}, {"frequency_cm-1": 179, "symmetry": "B3g", "relative_intensity": null, "raman_active": true, "kinetic_energy": "Se 94%"}, {"frequency_cm-1": 180, "symmetry": "B1u (∥ c)", "relative_intensity": 63, "raman_active": false, "kinetic_energy": "Se 61%, Y 37%"}, {"frequency_cm-1": 182, "symmetry": "B2u (∥ b)", "relative_intensity": 38, "raman_active": false, "kinetic_energy": "Y 72%, Te 21%"}]}, "ground_state": {"method": "r²SCAN+rVV10", "program": "dft", "energy_above_hull_meV_per_atom": 0, "magnetic_order": "none"}, "notes_on_the_results": {"notes": ["The Born charges, as means over directions and each element's atoms, are 2.92 for Ba, 3.77 for Y, 0.57 for Cu, −2.37 for Te and −2.53 for Se. A line's dipole needn't follow from the mean Born charges, since their principal values run from 2.45 to 3.56 for Ba, from 2.45 to 4.47 for Y, from −2.68 to −1.88 for Te and from −3.37 to −2.00 for Se."]}, "run_times": {"this_property": ["r²SCAN+rVV10 finite-difference Γ-point phonons with their ground state (12 atoms, 80 k-points): 83 s on 16 vCPUs (AMD EPYC).", "r²SCAN DFPT permittivity and Born charges with their ground state (12 atoms, 80 k-points, 240-point k-mesh for the density and further k-points of its own for the field's response): 2.0 min on 16 vCPUs (AMD EPYC).", "Together these used 54 vCPU-minutes."]}}